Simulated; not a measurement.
{"formula": "Ba2La2ZnW2O12", "space_group": "R-3", "property": "orbital make-up of the electronic states", "method": {"name": "r²SCAN, with Löwdin's projections of the states", "program": "our DFT code", "known_error": "In our tests on 61 crystals, our DFT code and VASP agreed within 0.05 eV on a centre and 1 point on a share nine times in ten, but another choice of orbitals often changes a share by 10 to 60% of itself, and typically moves a centre by 0.1 eV, or by 0.3 for an early metal's d and 0.7 for a metal's p."}, "notes": ["Our DFT code projects the states on free atoms' orbitals, made orthogonal by Löwdin's method, and our own script averages over energy, so counts and shares are approximate.", "A shell's centre is the mean energy of the middle 80% of its filled states, over all its element's atoms, and its marks are the means around their 10% and 90% points. Its count includes its share of the bonds, so a formally empty shell has one too.", "What a shell has below the lowest energy that is counted, as in the 2s bands of N, O and F, is left out, so its count can be short.", "In our tests against measurement (in arXiv:1505.05245 and arXiv:2007.11150), r²SCAN put the d states of Zn and Cd 1.6 to 3.2 eV too high.", "Energies are from the valence-band top, and states are counted down to −12 eV, or −17 for Ba 5p and Zn 3d. A shell may have gaps between its marks, so its centre is a mean and needn't be a level. Weight in a distant band can pull a mark far out, and the centre too.", "The shares of the highest filled and the lowest empty state are means over any states that are degenerate with them. Those within 0.3 eV can differ, since a flatter band nearby can outweigh that state.", "The rest of the states lies in shells that aren't named, such as most elements' outer s, or in no orbital, as between the atoms. Most metals' empty p shells aren't projected on, so their neighbours' counts and shares take in part of that weight.", "The empty d shell of Ba is projected on for the shares, and not for the counts.", "The d shells of Ba and La are wide enough to take in part of the neighbours' states, so their weight in the filled states can be too high.", "The f shell of La is empty in the free atom, so its count is mixed in from other states, and its weight in the filled states depends much on the projection.", "r²SCAN puts the empty f levels of La too low, so their share of the lowest empty states can be too high.", "These states are calculated without spin–orbit coupling, which would split Ba 5p and W 5d.", "The remaining notes are on the crystal's structure and ground state.", "In a wide-gap oxide of Ti, V, Nb, Ta, Mo or W, the gap in r²SCAN is typically 0 to 15% below the measured edge of absorption, by our tests."], "values": {"filled_shells": {"Ba 5p": {"electrons_per_atom": 5.9, "centre_eV": -10.68, "lower_mark_eV": -11.0, "upper_mark_eV": -9.3}, "La 5d": {"electrons_per_atom": 1.1, "centre_eV": -2.53, "lower_mark_eV": -4.8, "upper_mark_eV": -0.7}, "La 4f": {"electrons_per_atom": 0.2, "centre_eV": -1.55, "lower_mark_eV": -4.0, "upper_mark_eV": -0.5}, "Zn 3d": {"electrons_per_atom": 9.9, "centre_eV": -4.0, "lower_mark_eV": -5.0, "upper_mark_eV": -1.7}, "W 5d": {"electrons_per_atom": 3.0, "centre_eV": -4.16, "lower_mark_eV": -5.0, "upper_mark_eV": -3.1}, "O 2p": {"electrons_per_atom": 5.0, "centre_eV": -2.14, "lower_mark_eV": -4.6, "upper_mark_eV": -0.4}}, "shares_within_0.3_eV_of_the_valence_band_top_percent": {"O 2p": 84, "Zn 3d": 10, "La 5d": 1, "W 5d": 1, "Ba 5d": 1, "the rest": 3}, "shares_within_0.3_eV_of_the_conduction_band_bottom_percent": {"W 5d": 59, "O 2p": 23, "La 5d": 5, "Ba 5d": 4, "La 4f": 3, "the rest": 6}, "shares_of_the_highest_filled_state_percent": {"O 2p": 87, "Zn 3d": 9, "W 5d": 1, "La 4f": 1, "the rest": 3}, "shares_of_the_lowest_empty_state_percent": {"W 5d": 61, "O 2p": 20, "La 5d": 5, "Ba 5d": 5, "La 4f": 3, "the rest": 7}}, "structure": {"cell": {"a": 5.697, "c": 27.468}, "sites": [["Ba", "6c", 0, 0, 0.1337], ["La", "6c", 0, 0, 0.293], ["Zn", "3a", 0, 0, 0], ["W", "6c", 0, 0, 0.4184], ["O", "18f", 0.0084, 0.4662, 0.1175], ["O", "18f", 0.0282, 0.4478, 0.295]], "relaxed_in": "r²SCAN", "starting_structure": "a calculated one from the Open Quantum Materials Database"}, "ground_state": {"method": "r²SCAN", "program": "our DFT code", "energy_above_hull_meV_per_atom": 4, "magnetic_order": "none"}, "notes_on_the_results": {"notes": ["The highest energy at which Ba 5p holds most of the states is −10.35 eV, and the next band begins 4.80 eV above that."]}, "run_times": {"this_property": ["Our DFT code, r²SCAN single point with density of states, 2 runs (19 atoms, 5×5×5 k-mesh, 12×12×12 k-mesh for the density of states): 47 to 65 s each on 16 vCPUs.", "Of these, the runs added for the analysis of the shells used 17 vCPU-minutes.", "Of these, the runs added for the analysis of the band edges used 13 vCPU-minutes."]}}